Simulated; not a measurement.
{"formula": "NdBi2O4Cl", "space_group": "P4/mmm", "property": "electric field gradients and quadrupole couplings", "method": {"name": "r²SCAN", "program": "our DFT code", "known_error": "In our tests on 74 crystals, 83 quadrupole couplings of various elements lay typically 10% from the measured ones, and within 25% four times in five, though small ones can be far off."}, "notes": ["The gradients are for atoms at rest. Vzz is the tensor's principal value of largest size. A coupling is the size of eQVzz/h, for the isotope's tabulated quadrupole moment Q (Stone, IAEA, INDC(NDS)-0833, 2021, and for Bi arXiv:2503.19488). The gradients are calculated with harder PAW data than usual, which can change the gradients at elements other than Bi by about a tenth.", "Spin–orbit coupling is left out, which can move the gradients at and beside Bi. In our tests it moved some heavy elements' by next to nothing, and Bi's in Bi₂Se₃ by over half.", "Any hyperfine field from the 4f moments of Nd is left out.", "The remaining notes are on the crystal's structure and ground state.", "Nd is calculated as trivalent, with its 4f electrons held in the core, so their moment and levels are left out. Its PAW file is pslibrary's, regenerated with an added f projector that was set by agreement with VASP.", "The gap in r²SCAN is typically 20 to 30% too narrow, by our tests.", "With spin–orbit coupling a gap in r²SCAN is usually too narrow, so it needn't be nearer the real one than the gap without.", "The ground state's values with spin–orbit coupling are our DFT code's without it, plus the changes that VASP finds in r²SCAN, since our DFT code can't add it with our PAW files that hold 4f electrons in the core."], "caution": "Some of these results are doubtful; see the notes after them.", "values": {"sites": {"Nd": {"Vzz_1e21_V_per_m2": null}, "Bi": {"Vzz_1e21_V_per_m2": -22.1, "asymmetry": 0.0, "Vzz_axis": "along c", "isotope": "209Bi", "quadrupole_coupling_size_MHz": 225, "highest_NQR_line_MHz": 37.5}, "O": {"Vzz_1e21_V_per_m2": 7.47, "asymmetry": 0.92, "isotope": "17O", "quadrupole_coupling_size_MHz": 4.62, "highest_NQR_line_MHz": 1.24}, "Cl": {"Vzz_1e21_V_per_m2": -0.37, "asymmetry": 0.0, "isotope": "35Cl", "quadrupole_coupling_size_MHz": 0.735, "highest_NQR_line_MHz": 0.368}}}, "structure": {"cell": {"a": 3.925, "c": 9.087}, "sites": [["Nd", "1a", 0, 0, 0], ["Bi", "2h", 0.5, 0.5, 0.281], ["O", "4i", 0, 0.5, 0.1621], ["Cl", "1b", 0, 0, 0.5]], "relaxed_in": "r²SCAN", "starting_structure": "a measured one from the Crystallography Open Database"}, "ground_state": {"method": "r²SCAN", "program": "our DFT code", "energy_above_hull_meV_per_atom": 0, "magnetic_order_without_4f_moments": "none"}, "notes_on_the_results": {"notes": ["In 10²¹ V/m², Vzz comes out as −9.55 (asymmetry 0.00) at Nd. That isn't given as a value, since the 4f electrons are frozen as a round shell, which leaves out their own gradient.", "By Löwdin's projections, Bi's p orbital along the axis of Vzz holds 0.66 electrons, and the two across it 0.53 each on average. These counts move charge from anions to cations, so they compare only between sites with like neighbours, and to about 0.03 electron. In our tests an imbalance of under 0.2 electron followed the gradient poorly.", "Where the asymmetry is near 1, Vzz's sign and axis say little.", "The remaining notes are on the crystal's structure and ground state.", "The ground state's band edges weren't searched for again with spin–orbit coupling, so its gap with that may be too wide."]}, "run_times": {"this_property": ["Our DFT code, r²SCAN single point with electric field gradients (8 atoms, 256 k-points, 800 eV cutoff): 11 s on 4 vCPUs (AMD EPYC).", "Our DFT code, r²SCAN single point (8 atoms, 256 k-points): 6 s on 4 vCPUs (AMD EPYC).", "Together these used 68 vCPU-seconds."]}}